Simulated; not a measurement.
{"series": "on bare W(110): HY dissociates at a bond to H", "what_changes": "the molecule HY", "about": "These values are gathered from the members' own records, and the series may have further members that aren't given here. A pair of members is compared in the methods that have both. The methods disagree on it if two put it in opposite orders, each by more than any stated margin, and it's otherwise too close to tell if one is within that margin. Signs are counted likewise. A percentage is null where the mean size is within the margin. Agreement between methods doesn't show that they're right.", "quantities": [{"quantity": "the barrier from the lowest earlier minimum on the surface to the saddle, in eV", "methods_and_checks": ["Plane-wave PAW DFT on slabs in the DFT code, with no zero-point terms. A learned potential proposed the structures, r²SCAN+rVV10 converged them, and any other method is a single point on those. This sort of step missed our check against measurements. Against 10 barriers from the gas to the dissociation of H₂, CH₄ and NH₃ on elemental metals, derived from experiments, r²SCAN+rVV10 was off by 0.34 eV on average (55% of their mean size), and too low in 9. Of 24 differences over 0.3 eV between those cases, r²SCAN+rVV10 had the right sign in 24, and was off by 0.26 eV (35%) on average. Most of the references are for a rigid face, where ours relaxes. That of H₂ on Ru is on the way in from the gas, where ours is a later saddle. No precursor was checked. RPBE has no dispersion term, so can put a state that dispersion binds, as it does a large adsorbed molecule, far too high. The methods' agreement is therefore also counted without it."], "members": [{"member": "EtSH", "r²SCAN+rVV10": 0.19, "rev-vdW-DF2": 0.22, "RPBE": 0.25}, {"member": "H₂", "r²SCAN+rVV10": 0.04, "rev-vdW-DF2": 0.06, "RPBE": 0.05}, {"member": "H₂O", "r²SCAN+rVV10": 0.45, "rev-vdW-DF2": 0.46, "RPBE": 0.62}, {"member": "NH₃", "r²SCAN+rVV10": 0.86, "rev-vdW-DF2": 0.87, "RPBE": 1.01}, {"member": "N₂H₄", "r²SCAN+rVV10": 0.6, "rev-vdW-DF2": 0.61, "RPBE": 0.71}, {"member": "aniline", "r²SCAN+rVV10": 0.92, "rev-vdW-DF2": 0.89, "RPBE": 0.85}], "agreement": {"margin": 0.03, "all methods but RPBE": {"on_each_member's_sign": {"agree": 6, "disagree": 0}, "on_each_pair's_order": {"agree": 14, "disagree": 0, "too_close_to_tell": 1}}, "all methods": {"on_each_member's_sign": {"agree": 6, "disagree": 0}, "on_each_pair's_order": {"agree": 14, "disagree": 1}}, "rev-vdW-DF2 against r²SCAN+rVV10": {"on_each_member's_sign": {"agree": 6, "disagree": 0}, "on_each_pair's_order": {"agree": 14, "disagree": 0, "too_close_to_tell": 1}, "mean_difference": 0.00833, "mean_absolute_difference_as_percent_of_the_mean_size": 3.6, "mean_absolute_difference_in_changes_between_members_as_percent_of_their_mean_size": 5.0}, "RPBE against r²SCAN+rVV10": {"on_each_member's_sign": {"agree": 6, "disagree": 0}, "on_each_pair's_order": {"agree": 14, "disagree": 1}, "mean_difference": 0.0717, "mean_absolute_difference_as_percent_of_the_mean_size": 18.6, "mean_absolute_difference_in_changes_between_members_as_percent_of_their_mean_size": 25.5}}}, {"quantity": "the largest rise on the whole way from the reactants to the products, any desorption included, in eV", "methods_and_checks": ["Plane-wave PAW DFT on slabs in the DFT code, with no zero-point terms. A learned potential proposed the structures, r²SCAN+rVV10 converged them, and any other method is a single point on those. This sort of step missed our check against measurements. Against 10 barriers from the gas to the dissociation of H₂, CH₄ and NH₃ on elemental metals, derived from experiments, r²SCAN+rVV10 was off by 0.34 eV on average (55% of their mean size), and too low in 9. Of 24 differences over 0.3 eV between those cases, r²SCAN+rVV10 had the right sign in 24, and was off by 0.26 eV (35%) on average. Most of the references are for a rigid face, where ours relaxes. That of H₂ on Ru is on the way in from the gas, where ours is a later saddle. No precursor was checked. RPBE has no dispersion term, so can put a state that dispersion binds, as it does a large adsorbed molecule, far too high. The methods' agreement is therefore also counted without it."], "members": [{"member": "EtSH", "r²SCAN+rVV10": 0.19, "rev-vdW-DF2": 0.22, "RPBE": 0.25}, {"member": "H₂", "r²SCAN+rVV10": 0.04, "rev-vdW-DF2": 0.06, "RPBE": 0.05}, {"member": "H₂O", "r²SCAN+rVV10": 0.45, "rev-vdW-DF2": 0.46, "RPBE": 0.62}, {"member": "NH₃", "r²SCAN+rVV10": 0.86, "rev-vdW-DF2": 0.87, "RPBE": 1.01}, {"member": "N₂H₄", "r²SCAN+rVV10": 0.6, "rev-vdW-DF2": 0.61, "RPBE": 0.71}, {"member": "aniline", "r²SCAN+rVV10": 0.92, "rev-vdW-DF2": 0.89, "RPBE": 0.85}], "agreement": {"margin": 0.03, "all methods but RPBE": {"on_each_member's_sign": {"agree": 6, "disagree": 0}, "on_each_pair's_order": {"agree": 14, "disagree": 0, "too_close_to_tell": 1}}, "all methods": {"on_each_member's_sign": {"agree": 6, "disagree": 0}, "on_each_pair's_order": {"agree": 14, "disagree": 1}}, "rev-vdW-DF2 against r²SCAN+rVV10": {"on_each_member's_sign": {"agree": 6, "disagree": 0}, "on_each_pair's_order": {"agree": 14, "disagree": 0, "too_close_to_tell": 1}, "mean_difference": 0.00833, "mean_absolute_difference_as_percent_of_the_mean_size": 3.6, "mean_absolute_difference_in_changes_between_members_as_percent_of_their_mean_size": 5.0}, "RPBE against r²SCAN+rVV10": {"on_each_member's_sign": {"agree": 6, "disagree": 0}, "on_each_pair's_order": {"agree": 14, "disagree": 1}, "mean_difference": 0.0717, "mean_absolute_difference_as_percent_of_the_mean_size": 18.6, "mean_absolute_difference_in_changes_between_members_as_percent_of_their_mean_size": 25.5}}}, {"quantity": "the saddle's energy from the gas, in eV", "methods_and_checks": ["Plane-wave PAW DFT on slabs in the DFT code, with no zero-point terms. A learned potential proposed the structures, r²SCAN+rVV10 converged them, and any other method is a single point on those. This sort of step missed our check against measurements. Against 10 barriers from the gas to the dissociation of H₂, CH₄ and NH₃ on elemental metals, derived from experiments, r²SCAN+rVV10 was off by 0.34 eV on average (55% of their mean size), and too low in 9. Of 24 differences over 0.3 eV between those cases, r²SCAN+rVV10 had the right sign in 24, and was off by 0.26 eV (35%) on average. Most of the references are for a rigid face, where ours relaxes. That of H₂ on Ru is on the way in from the gas, where ours is a later saddle. No precursor was checked. RPBE has no dispersion term, so can put a state that dispersion binds, as it does a large adsorbed molecule, far too high. The methods' agreement is therefore also counted without it."], "members": [{"member": "EtSH", "r²SCAN+rVV10": -1.82, "rev-vdW-DF2": -1.53, "RPBE": -0.64}, {"member": "H₂", "r²SCAN+rVV10": -0.53, "rev-vdW-DF2": -0.36, "RPBE": -0.17}, {"member": "H₂O", "r²SCAN+rVV10": -0.41, "rev-vdW-DF2": -0.26, "RPBE": 0.3}, {"member": "NH₃", "r²SCAN+rVV10": -0.48, "rev-vdW-DF2": -0.34, "RPBE": 0.26}, {"member": "N₂H₄", "r²SCAN+rVV10": -1.44, "rev-vdW-DF2": -1.23, "RPBE": -0.31}, {"member": "aniline", "r²SCAN+rVV10": -2.77, "rev-vdW-DF2": -2.31, "RPBE": -0.48}], "agreement": {"margin": 0.03, "all methods but RPBE": {"on_each_member's_sign": {"agree": 6, "disagree": 0}, "on_each_pair's_order": {"agree": 14, "disagree": 0, "too_close_to_tell": 1}}, "all methods": {"on_each_member's_sign": {"agree": 4, "disagree": 2}, "on_each_pair's_order": {"agree": 13, "disagree": 1, "too_close_to_tell": 1}}, "rev-vdW-DF2 against r²SCAN+rVV10": {"on_each_member's_sign": {"agree": 6, "disagree": 0}, "on_each_pair's_order": {"agree": 14, "disagree": 0, "too_close_to_tell": 1}, "mean_difference": 0.237, "mean_absolute_difference_as_percent_of_the_mean_size": 19.1, "mean_absolute_difference_in_changes_between_members_as_percent_of_their_mean_size": 12.3}, "RPBE against r²SCAN+rVV10": {"on_each_member's_sign": {"agree": 4, "disagree": 2}, "on_each_pair's_order": {"agree": 14, "disagree": 1}, "mean_difference": 1.07, "mean_absolute_difference_as_percent_of_the_mean_size": 86.0, "mean_absolute_difference_in_changes_between_members_as_percent_of_their_mean_size": 68.4}}}, {"quantity": "the adsorption energy, in eV", "methods_and_checks": ["Plane-wave PAW DFT on slabs in the DFT code, with no zero-point terms. A learned potential proposed the structures, r²SCAN+rVV10 converged them, and any other method is a single point on those. This sort of step missed our check against measurements. Against 10 barriers from the gas to the dissociation of H₂, CH₄ and NH₃ on elemental metals, derived from experiments, r²SCAN+rVV10 was off by 0.34 eV on average (55% of their mean size), and too low in 9. Of 24 differences over 0.3 eV between those cases, r²SCAN+rVV10 had the right sign in 24, and was off by 0.26 eV (35%) on average. Most of the references are for a rigid face, where ours relaxes. That of H₂ on Ru is on the way in from the gas, where ours is a later saddle. No precursor was checked. RPBE has no dispersion term, so can put a state that dispersion binds, as it does a large adsorbed molecule, far too high. The methods' agreement is therefore also counted without it."], "members": [{"member": "EtSH", "r²SCAN+rVV10": -2.02, "rev-vdW-DF2": -1.74, "RPBE": -0.89}, {"member": "H₂", "r²SCAN+rVV10": -0.57, "rev-vdW-DF2": -0.42, "RPBE": -0.23}, {"member": "H₂O", "r²SCAN+rVV10": -0.86, "rev-vdW-DF2": -0.72, "RPBE": -0.32}, {"member": "NH₃", "r²SCAN+rVV10": -1.34, "rev-vdW-DF2": -1.21, "RPBE": -0.75}, {"member": "N₂H₄", "r²SCAN+rVV10": -2.04, "rev-vdW-DF2": -1.84, "RPBE": -1.02}, {"member": "aniline", "r²SCAN+rVV10": -3.68, "rev-vdW-DF2": -3.2, "RPBE": -1.34}], "agreement": {"margin": 0.03, "all methods but RPBE": {"on_each_member's_sign": {"agree": 6, "disagree": 0}, "on_each_pair's_order": {"agree": 14, "disagree": 0, "too_close_to_tell": 1}}, "all methods": {"on_each_member's_sign": {"agree": 6, "disagree": 0}, "on_each_pair's_order": {"agree": 14, "disagree": 0, "too_close_to_tell": 1}}, "rev-vdW-DF2 against r²SCAN+rVV10": {"on_each_member's_sign": {"agree": 6, "disagree": 0}, "on_each_pair's_order": {"agree": 14, "disagree": 0, "too_close_to_tell": 1}, "mean_difference": 0.23, "mean_absolute_difference_as_percent_of_the_mean_size": 13.1, "mean_absolute_difference_in_changes_between_members_as_percent_of_their_mean_size": 11.2}, "RPBE against r²SCAN+rVV10": {"on_each_member's_sign": {"agree": 6, "disagree": 0}, "on_each_pair's_order": {"agree": 14, "disagree": 0, "too_close_to_tell": 1}, "mean_difference": 0.993, "mean_absolute_difference_as_percent_of_the_mean_size": 56.7, "mean_absolute_difference_in_changes_between_members_as_percent_of_their_mean_size": 61.7}}}, {"quantity": "the reaction energy, in eV", "methods_and_checks": ["Plane-wave PAW DFT on slabs in the DFT code, with no zero-point terms. A learned potential proposed the structures, r²SCAN+rVV10 converged them, and any other method is a single point on those. This sort of step missed our check against measurements. Against 10 barriers from the gas to the dissociation of H₂, CH₄ and NH₃ on elemental metals, derived from experiments, r²SCAN+rVV10 was off by 0.34 eV on average (55% of their mean size), and too low in 9. Of 24 differences over 0.3 eV between those cases, r²SCAN+rVV10 had the right sign in 24, and was off by 0.26 eV (35%) on average. Most of the references are for a rigid face, where ours relaxes. That of H₂ on Ru is on the way in from the gas, where ours is a later saddle. No precursor was checked. RPBE has no dispersion term, so can put a state that dispersion binds, as it does a large adsorbed molecule, far too high. The methods' agreement is therefore also counted without it."], "members": [{"member": "EtSH", "r²SCAN+rVV10": -3.7, "rev-vdW-DF2": -3.26, "RPBE": -2.38}, {"member": "H₂", "r²SCAN+rVV10": -1.75, "rev-vdW-DF2": -1.44, "RPBE": -1.22}, {"member": "H₂O", "r²SCAN+rVV10": -2.35, "rev-vdW-DF2": -2.01, "RPBE": -1.35}, {"member": "NH₃", "r²SCAN+rVV10": -2.3, "rev-vdW-DF2": -2.06, "RPBE": -1.43}, {"member": "N₂H₄", "r²SCAN+rVV10": -3.48, "rev-vdW-DF2": -3.14, "RPBE": -2.19}, {"member": "aniline", "r²SCAN+rVV10": -4.29, "rev-vdW-DF2": -3.72, "RPBE": -1.76}], "agreement": {"margin": 0.03, "all methods but RPBE": {"on_each_member's_sign": {"agree": 6, "disagree": 0}, "on_each_pair's_order": {"agree": 14, "disagree": 1}}, "all methods": {"on_each_member's_sign": {"agree": 6, "disagree": 0}, "on_each_pair's_order": {"agree": 12, "disagree": 3}}, "rev-vdW-DF2 against r²SCAN+rVV10": {"on_each_member's_sign": {"agree": 6, "disagree": 0}, "on_each_pair's_order": {"agree": 14, "disagree": 1}, "mean_difference": 0.373, "mean_absolute_difference_as_percent_of_the_mean_size": 12.5, "mean_absolute_difference_in_changes_between_members_as_percent_of_their_mean_size": 11.3}, "RPBE against r²SCAN+rVV10": {"on_each_member's_sign": {"agree": 6, "disagree": 0}, "on_each_pair's_order": {"agree": 12, "disagree": 3}, "mean_difference": 1.26, "mean_absolute_difference_as_percent_of_the_mean_size": 42.2, "mean_absolute_difference_in_changes_between_members_as_percent_of_their_mean_size": 64.6}}}]}